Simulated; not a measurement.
{"formula": "CuAgGa2", "space_group": "R3m", "property": "Bader charges", "method": {"name": "r²SCAN, with Bader's analysis of the density", "program": "our DFT code", "known_error": "In our tests on over 100 crystals, our DFT code's and VASP's mean charges of an element differed by 0.01 e in the median, and by about 0.3 e at most, in perchlorates, where our DFT code's match a calculation with all the electrons."}, "notes": ["A Bader charge is not an oxidation state: in a salt it's usually smaller, and in an alloy it also counts how the atoms share the space.", "Our own script averages the atoms' charges, and gives any maximum of the density on a bond between two like atoms of a non-metal or metalloid to those atoms.", "Electrons between the atoms, as in an electride, count as an atom's unless the density has a maximum there."], "values": {"mean_charges_e": {"Cu": -0.1, "Ag": -0.14, "Ga": 0.12}, "mean_basin_volumes_Å3": {"Cu": 13.5, "Ag": 17.3, "Ga": 15.3}}, "structure": {"cell": {"a": 2.898, "c": 25.354}, "sites": [["Cu", "3a", 0, 0, 0], ["Ag", "3a", 0, 0, 0.1653], ["Ga", "3a", 0, 0, 0.4097], ["Ga", "3a", 0, 0, 0.5891]], "relaxed_in": "r²SCAN", "starting_structure": "a calculated one from the Alexandria database"}, "ground_state": {"method": "r²SCAN", "program": "our DFT code", "energy_above_hull_meV_per_atom": 111, "magnetic_order": "none"}, "run_times": {"this_property": ["Our DFT code, r²SCAN single point with Bader charges (4 atoms, 4,624 k-points): 72 s on 4 vCPUs (Intel Xeon)."]}}